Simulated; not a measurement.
{"formula": "Rb2SrCr2O8", "space_group": "R-3m", "property": "Seebeck coefficient against doping and temperature", "of": {"carriers": "electrons"}, "method": {"name": "Boltzmann equation at a constant relaxation time, on r²SCAN's bands with spin–orbit coupling", "program": "The DFT code and BoltzTraP2 26.3.1", "known_error": "In our only tests with gaps over 1 eV in r²SCAN, on three oxides and TiCoSb, whose gaps reach 2.2 eV, it fell short of all 14 measured coefficients, typically by a third."}, "notes": ["BoltzTraP2 interpolated the bands from 55 k-points that symmetry leaves distinct, and misses further points near the edges by about 1 meV.", "Each mass is that of one parabolic band with as many electrons and the same conductivity or Seebeck coefficient.", "The values without an axis are for grains of all orientations side by side.", "While one sign of carrier conducts, the coefficient depends on how the relaxation time changes with energy, and not on its length. The second set of values has scattering in proportion to the density of states, which in doped crystals missed measurements by more, nearly always falling short, and sometimes had the wrong sign.", "Doping only moves the Fermi level in the static crystal's bands, which is crude at 10²¹ per cm³. Phonon drag and polarons are left out, and whether the crystal can be so doped or so heated isn't calculated.", "The remaining notes are on the crystal's structure and ground state.", "In a chromate or an alkali metal's vanadate, the gap in r²SCAN can be too wide, as four were by 15 to 23% in our tests."], "caution": "Some of these results are doubtful; see the notes after them.", "structure": {"cell": {"a": 5.718, "c": 21.949}, "sites": [["Rb", "6c", 0, 0, 0.1984], ["Sr", "3a", 0, 0, 0], ["Cr", "6c", 0, 0, 0.3974], ["O", "6c", 0, 0, 0.3235], ["O", "18h", 0.1572, 0.8428, 0.5782]], "relaxed_in": "r²SCAN", "starting_structure": "a calculated one from the Materials Cloud three-dimensional crystals database, as copied in the data set Massive Atomic Diversity"}, "values": {"net_doping_per_cm3": [1e+18, 1e+19, 1e+20, 1e+21], "seebeck_coefficient_microvolt_per_K": {"300 K": [-733, -534, -337, -147], "600 K": [-795, -596, -398, -200], "900 K": [-831, -633, -434, -236]}, "seebeck_coefficient_with_scattering_by_density_of_states_microvolt_per_K": {"300 K": [-673, -475, -278, -96], "600 K": [-756, -557, -359, -164], "900 K": [-799, -600, -402, -204]}, "seebeck_coefficient_by_axis_microvolt_per_K": {"a": {"300 K": [-732, -534, -337, -148], "600 K": [-799, -600, -402, -205], "900 K": [-837, -639, -440, -243]}, "c": {"300 K": [-734, -535, -338, -146], "600 K": [-786, -588, -389, -189], "900 K": [-817, -619, -420, -220]}}, "conductivity_over_relaxation_time_1e18_per_ohm_m_s": {"300 K": [0.006, 0.06, 0.59, 5.1], "600 K": [0.0034, 0.034, 0.34, 3.0], "900 K": [0.0023, 0.022, 0.22, 2.1]}, "conductivity_over_relaxation_time_by_axis_1e18_per_ohm_m_s": {"a": {"300 K": [0.0062, 0.061, 0.6, 5.2], "600 K": [0.0036, 0.036, 0.35, 3.2], "900 K": [0.0024, 0.024, 0.24, 2.2]}, "c": {"300 K": [0.0057, 0.057, 0.56, 4.9], "600 K": [0.0032, 0.032, 0.31, 2.8], "900 K": [0.002, 0.02, 0.2, 1.8]}}, "fermi_level_above_the_conduction_band_bottom_eV": {"300 K": [-0.16, -0.1, -0.04, 0.03], "600 K": [-0.39, -0.27, -0.15, -0.02], "900 K": [-0.63, -0.46, -0.28, -0.09]}, "conductivity_mass_in_electron_masses": {"300 K": [4.7, 4.7, 4.8, 5.6], "600 K": [8.2, 8.2, 8.3, 9.2], "900 K": [13, 13, 13, 14]}, "seebeck_mass_in_electron_masses": {"300 K": [6.4, 6.4, 6.3, 5.9], "600 K": [5.2, 5.2, 5.1, 4.8], "900 K": [4.6, 4.6, 4.5, 4.4]}, "highest_power_factor_over_relaxation_time_1e10_W_per_m_K2_s": {"300 K": 12, "600 K": 12, "900 K": 12}, "doping_at_that_power_factor_per_cm3": {"300 K": 7e+20, "600 K": 1e+21, "900 K": 1e+21}, "seebeck_coefficient_at_that_power_factor_microvolt_per_K": {"300 K": -181, "600 K": -200, "900 K": -236}, "gap_of_these_bands_eV": 3.21}, "ground_state": {"method": "r²SCAN", "program": "dft", "energy_above_hull_meV_per_atom": 0, "magnetic_order": "none"}, "notes_on_the_results": {"notes": ["The bands have a gap of 3.21 eV, against a gap of 3.21 eV without spin–orbit coupling.", "Within 0.3 eV of their bottom, the conduction bands have minima at the zone-boundary point k = (0.5, 0, 0.5) (3 valleys), at Γ (one valley, 0.16 eV higher), at the zone-boundary point k = (0, 0, 1.5) (one valley, shared by 2 bands, 0.23 eV higher) and at a point near k = (0.31, 0.37, 0.55) (2 valleys, 0.25 eV higher). Here k is in the reciprocal axes of the conventional cell. Valleys with a barrier of under 15 meV between them count as one.", "The highest power factor is sought among the dopings of 10¹⁷ to 10²¹ per cm³ that give the coefficient the carriers' own sign, and leave the Fermi level within 0.5 eV of the gap. At 600 and 900 K it is still rising at one of those limits."]}, "run_times": {"this_property": ["r²SCAN+SOC single point with band energies, 2 runs (13 atoms, 50 k-points): 8 s (bands at 28 k-points) and 13 s (bands at 67 k-points) on 16 vCPUs (AMD EPYC).", "BoltzTraP2, band interpolation and Boltzmann transport (13 atoms, 12 bands, 55 irreducible k-points): 5 s on 4 vCPUs (AMD EPYC).", "BoltzTraP2, band interpolation and search for valleys (13 atoms, 12 bands, 55 irreducible k-points): 3 s on 4 vCPUs (AMD EPYC).", "Together these used 6.1 vCPU-minutes."]}}